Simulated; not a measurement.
{"formula": "CaAu6In", "space_group": "Pm-3", "property": "plasma frequency and Fermi velocity", "method": {"name": "r²SCAN", "program": "The DFT code and BoltzTraP2 26.3.1", "known_error": "In our tests on 28 metals, its plasma frequencies missed the measured ones by 13% in the median and were mostly too high, most of all in the magnets Fe and FeSn, at 1.7 and 2.6 times the measured."}, "notes": ["BoltzTraP2 interpolated the bands from 88 irreducible k-points. The sums over the Fermi surface are at 300 K, without spin–orbit coupling. The plasma frequency is Drude's, unscreened. All electrons are taken to have one mean free path λ, which isn't calculated. Correlations that make electrons heavier are left out."], "values": {"plasma_frequency_eV": 5.64, "rms_fermi_velocity_1e5_m_per_s": 9.3, "resistivity_times_mean_free_path_1e-16_ohm_m2": 15.3}, "structure": {"cell": {"a": 5.389}, "sites": [["Ca", "1a", 0, 0, 0], ["Au", "6f", 0.2511, 0, 0.5], ["In", "1b", 0.5, 0.5, 0.5]], "relaxed_in": "r²SCAN", "starting_structure": "a calculated one from the Alexandria database"}, "ground_state": {"method": "r²SCAN", "program": "dft", "energy_above_hull_meV_per_atom": 93, "magnetic_order": "none"}, "notes_on_the_results": {"notes": ["On their own k-mesh, these sums have 0.28 states per eV and atom at the Fermi level."]}, "run_times": {"this_property": ["r²SCAN single point with band energies, 2 runs (8 atoms, 250 k-points): 10 s (bands at 35 k-points) and 15 s (bands at 88 k-points) on 4 vCPUs (Intel Xeon).", "r²SCAN single point with band energies (8 atoms, 250 k-points, bands at 320 k-points): 22 s on 16 vCPUs (Intel Xeon).", "BoltzTraP2, band interpolation and Boltzmann transport, 2 runs (8 atoms): 7 s (4 bands, 88 irreducible k-points) and 8 s (5 bands, 35 irreducible k-points) on 4 vCPUs (AMD EPYC).", "Together these used 8.5 vCPU-minutes."]}}